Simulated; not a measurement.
{"formula": "BaCoF4", "space_group": "Cc", "property": "lattice thermal conductivity", "of": {"temperature_K": 300}, "method": {"name": "the phonons' Boltzmann equation by relaxation times, with three-phonon and isotope scattering but none by spins, and wave-like tunnelling between branches, on forces from r²SCAN+U", "program": "The DFT code and phono3py 4.13, with our own scripts for the force constants", "known_error": "In our tests near 300 K, some in PBEsol, crystals that were too anharmonic for this method or had imaginary modes came out at 0.3 to 4 times the measured value."}, "notes": ["Those differ slightly, which adds to the error of any difference between the runs, and can by itself fail a check.", "An element's sites are numbered in the order in which the structure lists them.", "Wavevectors q are in the reciprocal axes of the conventional cell.", "The remaining notes are on the crystal's structure and ground state.", "In our tests on five chlorides and bromides, the gap in r²SCAN with a U was up to 1.5 eV too narrow. We have tested no fluoride, whose gap may be several eV too narrow.", "r²SCAN+U can choose the wrong magnetic order, or give one to a crystal that really has none.", "With a U, an order of the d orbitals can distort a crystal far more than it really does."], "caution": "Some of these results are doubtful; see the notes after them.", "values": {"conductivity_W_per_m_K": null}, "structure": {"cell": {"a": 4.2, "b": 14.545, "c": 5.871, "beta": 90.08}, "sites": [["Ba", "4a", 0, 0.1463, 0], ["Co", "4a", 0.0032, 0.412, 0.9578], ["F", "4a", 0.0001, 0.3335, 0.2349], ["F", "4a", 0.0028, 0.0781, 0.4493], ["F", "4a", 0.0071, 0.4714, 0.6397], ["F", "4a", 0.4976, 0.2004, 0.2588]], "relaxed_in": "r²SCAN+U (U = 2.3 eV on Co)", "starting_structure": "a measured one from the Crystallography Open Database"}, "ground_state": {"method": "r²SCAN+U", "program": "dft", "energy_above_hull_meV_per_atom": 2, "magnetic_order": "antiferromagnetic"}, "notes_on_the_results": {"notes": ["The conductivity isn't settled, since the fitted force constants give imaginary phonons, among them one of 9i cm⁻¹ at q = (1/2, 0, 5/12) (in the Brillouin zone of Cc), with 68% of its kinetic energy on Ba and 31% on F (17% on F2), which may be the fit's error or a real instability.", "With the imaginary modes simply left out, phono3py gives 0.81 W/(m K) at 300 K, as a mean over directions, with principal values from 0.63 to 1.0. That is by relaxation times and tunnelling, and without four-phonon scattering. It may be far off, and counts as no value. In our test in DFT, five real crystals with modes of up to 110i cm⁻¹ came out at 0.3 to 1.9 times their measured conductivities.", "The forces are those of the antiferromagnetic state that was calculated, at 0 K. Its spins or orbitals then have less symmetry than the crystal, so the fit averages the force constants over their domains, and misses the harmonic forces by 0.5%. Heat that the spins carry is left out, and so is their scattering of phonons. That scattering would lower the lattice's part, above all where the spins are disordered. In our test at 300 K, MnF₂, MnO and MnTe, and NiO and Fe₂O₃ with a U, came out at 0.7 to 1.4 times their measured conductivities, but Cr₂O₃ at 3.4 times.", "Its harmonic spectrum, by frozen waves, leaves it unsettled whether any mode is imaginary. The lowest came out at 9i cm⁻¹ at q = (1/2, 1/2, 1/2).", "The remaining notes are on the crystal's structure and ground state.", "The crystal's structure is within 0.1 Å of space group Cmc2_1.", "The crystal's relaxation began in space group Cmc2_1 with 12 atoms in the primitive cell, and didn't keep that symmetry."]}, "run_times": {"this_property": ["Drawing of randomly displaced supercells: 3 s on 4 vCPUs (AMD EPYC).", "r²SCAN+U single point, 71 runs (spin-polarised): from 33 s (72 atoms, 4 k-points) to 12 min (120 atoms, 6 k-points) on 16 vCPUs, summing to 4.0 h.", "r²SCAN+U single point, with its SCF unconverged, 3 runs (spin-polarised): from 11 min (96 atoms, 4 k-points) to 24 min (120 atoms, 3 k-points) on 16 vCPUs (AMD EPYC), summing to 57 min.", "r²SCAN+U single point, 3 runs (spin-polarised): from 21 min (96 atoms, 4 k-points) to 1.8 h (120 atoms, 4 k-points) on 32 vCPUs, summing to 2.9 h.", "PBEsol+U single point, 4 runs (24 atoms, spin-polarised): from 21 s (18 k-points, light settings) to 33 s (24 k-points) on 4 vCPUs (AMD EPYC), summing to 1.9 min.", "PBEsol+U search for the lowest filling of the orbitals, 2 runs (24 atoms, 8 k-points, spin-polarised, light settings): 30 s to 2.6 min each on 4 vCPUs (AMD EPYC).", "PBEsol+U relaxation, 2 runs (24 atoms, spin-polarised): 49 s (24 k-points, 6 steps) and 65 s (120 k-points, 2 steps) on 16 vCPUs.", "PBEsol+U single point with band energies, 2 runs (24 atoms, 120 k-points, spin-polarised): 71 s (bands at 47 k-points) and 2.1 min (bands at 125 k-points) on 16 vCPUs (AMD EPYC).", "PBEsol+U DFPT permittivity and Born charges with their ground state (24 atoms, 24 k-points, spin-polarised): 5.0 min on 16 vCPUs (AMD EPYC).", "phono3py, harmonic phonons, after a fit of force constants to given forces (12 atoms, 702 q-points): 2.8 min on 16 vCPUs (AMD EPYC).", "phono3py, phonon Boltzmann transport by relaxation times with three-phonon scattering, after a fit of force constants to given forces (12 atoms, 702 q-points): 4.8 min on 16 vCPUs (Intel Xeon).", "Together these used 178 vCPU-hours."]}}